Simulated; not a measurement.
{"formula": "Cr3RuRh6", "space_group": "P2_1/m", "property": "relaxed structure and formation energy", "method": {"name": "r²SCAN", "program": "dft", "known_error": "On magnetic metals in our tests, it missed measured formation enthalpies by 0.08 eV per atom and volumes by 2% on average. Its competing phases and elements may have used any of our builds. Put on one zero, their energies agreed within 0.13 meV per atom in nine of ten, but about one magnetic run in fifty ended in another state."}, "notes": ["A learned potential took the relaxation's first steps, and DFT finished it. No distortion of lower symmetry was looked for, except any that an order of spins or orbitals brings, so the crystal may be unstable against one.", "The hull is built from a list of measured and predicted phases of these elements, in the same method. Most of those were relaxed by a learned potential and then loosely by DFT, which in a few left the potential's cell as it was.", "In our tests the cohesive energies of 22 transition metals missed by 0.4 eV per atom on average, and a compound carries its elements' errors in proportion.", "The states at the Fermi level are averaged over about 0.1 eV.", "A label such as Cr1 counts that element's sites, in the structure's order.", "The formation energy is relative to antiferromagnetic bcc Cr, hcp Ru and fcc Rh.", "Our list of phases has no other structure of this formula, so none was compared.", "r²SCAN puts the magnetic metals Cr, Fe and Co too low in energy beside many of their compounds, so one that has been made can seem unstable, most of all where that element is among its competing phases. In our tests, the formation energies of CoSb, Co₂P, Zr₂Co, HfCo₂, FeGe, FeSi and Cr₃Si lay about 0.1 to 0.2 eV per atom above measured ones, but those of Pt's alloys with Cr or Fe (CrPt₃, FePt, FePt₃ and Fe₃Pt) lay about as far below.", "r²SCAN can give a metal moments that are too large, or that the real one lacks, and can choose the wrong order."], "values": {"formation_energy_eV_per_atom": -0.11, "energy_above_hull_meV_per_atom": 27, "cohesive_energy_eV_per_atom": 5.05, "band_gap_eV": 0.0, "states_at_fermi_level_per_eV_per_atom": 0.93, "unenhanced_sommerfeld_coefficient_mJ_per_K2_per_mol_of_atoms": 2.19, "density_g_per_cm3": 10.73, "volume_Å3_per_atom": 13.53, "magnetic_order": "antiferromagnetic", "kind_of_order_is_decided_in_this_method": true, "net_moment_μB_per_formula_unit": 0.0, "dimensions_of_bonding": 3, "is_polar": false, "nearest_neighbours_Å": {"Cr–Rh": 2.62, "Ru–Ru": 2.64}, "neighbours": {"Cr1": "8 Rh at 2.62 to 2.71 Å, 1 Ru at 2.69 Å and 3 Cr (2 at 2.69 and 1 at 2.72 Å) [anticuboctahedron]", "Cr2": "11 Rh at 2.65 to 2.71 Å and 1 Cr at 2.72 Å [anticuboctahedron]", "Cr3": "9 Rh at 2.63 to 2.72 Å, 2 Cr at 2.69 Å and 1 Ru at 2.70 Å [anticuboctahedron]", "Ru": "2 Ru at 2.64 Å, 8 Rh at 2.65 to 2.73 Å and 2 Cr at 2.69 and 2.70 Å [anticuboctahedron]", "Rh1 and Rh2": "4 Cr at 2.62 to 2.71 Å, 3 Ru at 2.65 to 2.68 Å and 5 Rh at 2.66 to 2.74 Å [anticuboctahedron]", "Rh3": "5 Cr (2 at 2.63, 2 at 2.69 and 1 at 2.71 Å), 6 Rh at 2.65 to 2.71 Å and 1 Ru at 2.73 Å [anticuboctahedron]", "Rh4": "4 Cr (2 at 2.65 and 2 at 2.70 Å) and 8 Rh at 2.65 to 2.74 Å [anticuboctahedron]", "Rh5": "4 Cr (3 at 2.65 and 1 at 2.71 Å), 7 Rh (4 at 2.66, 2 at 2.69 and 1 at 2.71 Å) and 1 Ru at 2.70 Å [anticuboctahedron]", "Rh6": "7 Cr at 2.65 to 2.72 Å and 5 Rh (2 at 2.66, 1 at 2.67 and 2 at 2.69 Å) [anticuboctahedron]"}, "lowest_mixture_of_other_formulas": [{"formula": "CrRh3", "space_group": "Pm-3m", "share_of_atoms": 0.6, "formation_energy_eV_per_atom": -0.155, "structure_is_from": "the Materials Project"}, {"formula": "CrRh", "space_group": "P4/mmm", "share_of_atoms": 0.3, "formation_energy_eV_per_atom": -0.15, "structure_is_by_analogy": true}, {"formula": "Ru", "share_of_atoms": 0.1}], "energy_above_that_mixture_meV_per_atom": 27}, "structure": {"cell": {"a": 7.138, "b": 4.296, "c": 9.344, "beta": 109.19}, "sites": [["Cr", "2e", 0.0941, 0.25, 0.2313], ["Cr", "2e", 0.2985, 0.25, 0.032], ["Cr", "2e", 0.696, 0.25, 0.6304], ["Ru", "2e", 0.9009, 0.25, 0.4341], ["Rh", "2e", 0.0968, 0.25, 0.7324], ["Rh", "2e", 0.2982, 0.25, 0.5321], ["Rh", "2e", 0.4958, 0.25, 0.3314], ["Rh", "2e", 0.5026, 0.25, 0.8345], ["Rh", "2e", 0.7009, 0.25, 0.1338], ["Rh", "2e", 0.8987, 0.25, 0.9332]], "relaxed_in": "r²SCAN", "before_relaxation": {"source": "a calculated one from the Alexandria database", "space_group": "P2_1/m", "cell": {"a": 7.13, "b": 4.266, "c": 9.321, "beta": 108.79}, "sites": [["Cr", "2e", 0.1044, 0.25, 0.2356], ["Cr", "2e", 0.2955, 0.25, 0.0348], ["Cr", "2e", 0.7026, 0.25, 0.6341], ["Ru", "2e", 0.9017, 0.25, 0.4341], ["Rh", "2e", 0.0929, 0.25, 0.7338], ["Rh", "2e", 0.3005, 0.25, 0.5301], ["Rh", "2e", 0.4921, 0.25, 0.3299], ["Rh", "2e", 0.5037, 0.25, 0.8379], ["Rh", "2e", 0.7042, 0.25, 0.1322], ["Rh", "2e", 0.8971, 0.25, 0.9304]]}}, "run_times": {"relaxation_and_ground_state": ["The learned potential PET-OMat, first guess at the structure, which DFT may not use (20 atoms): 7 s on 4 vCPUs (AMD EPYC).", "r²SCAN single point (20 atoms, 36 k-points, spin-polarised): 98 s on 4 vCPUs (Intel Xeon).", "r²SCAN single point (20 atoms, 120 k-points, spin-polarised, light settings): 54 s on 16 vCPUs (Intel Xeon).", "r²SCAN relaxation, 4 runs (spin-polarised): from 63 s (20 atoms, 144 k-points, 6 steps) to 2.7 min (20 atoms, 144 k-points, 5 steps) on 16 vCPUs (Intel Xeon), summing to 8.0 min.", "r²SCAN single point, 51 runs: from 14 s (20 atoms, 120 k-points, light settings) to 2.5 min (40 atoms, 180 k-points, spin-polarised) on 16 vCPUs, summing to 51 min.", "r²SCAN single point with band energies (40 atoms, 180 k-points, bands at 118 k-points, spin-polarised): 3.8 min on 16 vCPUs (Intel Xeon).", "Together these used 17 vCPU-hours."]}}